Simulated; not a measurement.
{"formula": "CaB2O2(OH)4", "space_group": "C2/c", "property": "spin–orbit splittings at the band edges", "method": {"name": "r²SCAN with spin–orbit coupling", "program": "dft", "known_error": "In our tests on 11 semiconductors with no atom heavier than tellurium, r²SCAN's split-off energies were typically 5% under the measured ones (in Carrier and Wei, arXiv:cond-mat/0403409), while its gaps are usually too narrow, and its spin splittings have had only one test against measurement (Sakano et al., arXiv:1205.3005)."}, "notes": ["The bands, and so the gap, were made self-consistent with spin–orbit coupling, with no atom moved.", "The crystal has an inversion, which with time reversal keeps every level twofold, so no band's spins are split.", "Coordinates of k are in the reciprocal axes of the conventional cell.", "The remaining notes are on the crystal's structure and ground state.", "The gap in r²SCAN is typically 20 to 30% too narrow, by our tests."], "structure": {"cell": {"a": 10.02, "b": 9.524, "c": 4.42, "beta": 90.97}, "sites": [["Ca", "4e", 0, 0.2101, 0.25], ["H", "8f", 0.1149, 0.4759, 0.369], ["H", "8f", 0.2025, 0.2801, 0.7262], ["B", "8f", 0.2082, 0.0689, 0.8113], ["O", "8f", 0.1429, 0.2007, 0.7061], ["O", "8f", 0.142, 0.4166, 0.1997], ["O", "8f", 0.1669, 0.049, 0.1238]], "relaxed_in": "r²SCAN", "starting_structure": "a measured one from the Crystallography Open Database"}, "values": {"r²SCAN_gap_without_the_coupling_eV": 6.37, "r²SCAN_gap_with_the_coupling_eV": 6.37, "valence_top_at": "near k = (0.12, 0, −0.44)", "conduction_bottom_at": "Γ", "valence_spin_splitting_meV": 0, "valence_spin_splitting_coefficient_α_eV_Å": 0, "conduction_spin_splitting_meV": 0, "conduction_spin_splitting_coefficient_α_eV_Å": 0}, "ground_state": {"method": "r²SCAN", "program": "dft", "energy_above_hull_meV_per_atom": 0, "magnetic_order": "none"}, "notes_on_the_results": {"notes": ["Without the coupling, neither edge is a threefold level that lies clear of the other bands, so no split-off energy is given."]}, "run_times": {"this_property": ["r²SCAN+SOC single point with band energies (26 atoms, 40 k-points, with a search for the band edges over many further k-points): 12 s on 16 vCPUs (AMD EPYC)."]}}